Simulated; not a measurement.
{"molecule": "MoH4", "what": "How molybdenum tetrahydride ionises, takes up an electron and breaks into ions, in the gas", "formula": "H4Mo", "about": "Each species is calculated as one molecule in vacuum, in its lowest form found. Molecules are chosen to fill series, and some have never been made.", "series": ["The ions of MH4, in the gas", "The ions of MoX4, in the gas", "The ions of MoHₙ, in the gas", "The ions of MoH₄₋ₙFₙ, in the gas", "The ions of MoH₄₋ₙClₙ, in the gas", "Ions by the loss of H from MH4, in the gas", "Ions by the loss of X from MoX4, in the gas", "Ions by the loss of H from MoHₙ, in the gas", "Ions by the loss of H from MoH₄₋ₙFₙ, in the gas", "Ions by the loss of H from MoH₄₋ₙClₙ, in the gas"], "method": {"program": "PySCF 2.15.1, with density fitting. Our own code converges most of its orbitals, by direct minimisation, moves the atoms, and does some of its sums in a faster order.", "structures": "Relaxed in ωB97X-D3(BJ) and def2-TZVP (def2-SVP on C and H past 12 atoms), with core potentials beyond Kr, and with diffuse s and p functions for an anion. Differences of its forces gave the harmonic vibrations. Hirshfeld's charges and spins rest on spherical, spin-restricted Hartree–Fock atoms in their ground configurations, with fractional fillings.", "search": "A neutral's shapes, conformers and spins were searched with the learned potential OrbMol-v2, and then with DFT. Each ion was relaxed in its likely spins, first in def2-SVP, from the neutral's structure, from forms that the potential proposed and, with up to 8 atoms, from stretched and bent ones. It's the lowest form that any start reached, even if its bonds changed. Other isomers weren't searched for, and may lie lower.", "energies": "Differences of single points on those structures, with all electrons and scalar relativity (X2C), in x2c-TZVPPall with diffuse s, p and d functions (on H, x2c-TZVPall with a diffuse s). Each electronic state is the lowest found in ωB97X-D3(BJ), and the other methods start from it. Open shells are unrestricted, and so is a singlet where that was found to lower it. The main method is ωB97M-V, whose VV10 term is added after convergence, and B2GP-PLYP is a double hybrid. Each species has the spin that is lowest in ωB97M-V, unless all three other functionals put another lower. PBE0, and r²SCAN more so, tend to spread a hole or an extra electron too widely, which makes such ions too stable. An anion counts only if it holds its electron, in ωB97M-V and at its own structure, since the energy of one that doesn't depends on the basis.", "CCSD(T)": "On BHandHLYP's determinant of the same state, in x2c-QZVPPall with diffuse s to f functions (on H, x2c-TZVPPall with diffuse s and p). The empty orbitals are cut to the natural ones with fillings over about 10⁻⁴, and MP2 adds the rest. The valence is correlated, with the outer core of groups 1 to 12 and the filled d shell of groups 13 and 14. It isn't extrapolated to a complete basis.", "shared_terms": "Every method's value includes the same spin–orbit shift, from two-component X2C with Boettger's screening, in a split-valence basis, with 30% exact and 70% non-collinear Slater exchange, whose spin part is scaled where a transition metal's spin would otherwise change. In tests that scaling itself lowered a state by up to 0.14 eV (2% of an ionisation energy), and which states had it isn't recorded. The shift can also miss much of a degenerate level's lowering, which matters most in small radicals of heavy metals. Adiabatic values and thresholds are for 0 K, with the same unscaled zero-point energies. Vertical ones have none. An affinity is positive where the anion lies below the neutral.", "neutrals_whose_search_was_refined_in_PBE0-D3(BJ)_in_dft": ["MoH4", "MoH3"]}, "checks_against_measurements": ["On 24 measured vertical ionisation energies of transition metals' compounds (d⁰ and d¹⁰ halides and oxides, metallocenes and two carbonyls), ωB97M-V is off by a mean of 0.22 eV (2.3%), which passes the limit of 5% that was set beforehand, as do its trends. It had no case like this one, so this counts as unchecked.", "On 23 measured adiabatic ionisation energies of transition metals' compounds (small oxides, carbonyls, Cp compounds and three monofluorides), ωB97M-V is off by a mean of 0.22 eV (2.9%), which passes the limit of 5% that was set beforehand, as do its trends. It had no case like this one, so this counts as unchecked.", "On 36 measured adiabatic electron affinities of transition metals' compounds (mostly oxides and carbonyls, with only two halides), ωB97M-V is off by a mean of 0.20 eV (9.8%), which passes the limit of 12% that was set beforehand, as do its trends. It had no case like this one, so this counts as unchecked.", "On 14 measured vertical detachment energies (two thirds of them of metal halides' closed-shell anions), ωB97M-V is off by a mean of 0.13 eV (2.7%), but that is too few to judge. It gave no value for 1 more. Its mean signed error is -2.0%, and its largest is 0.22 eV. Its differences between related molecules are 17% off, and 5 of the 5 that are clearly not zero have the right sign. The other methods' mean errors are PBE0-D3(BJ) 11.1% on 14, r²SCAN-D4 15.0% on 14, B2GP-PLYP-D3(BJ) 5.4% on 14, CCSD(T) 1.2% on 14.", "On 16 measured thresholds of dissociative ionisation (of halomethanes, three hydrides and three carbonyls), ωB97M-V is off by a mean of 0.25 eV (2.1%), which passes the limit of 3% that was set beforehand, as do its trends. It had no case like this one, so this counts as unchecked.", "Vertical affinities and the other thresholds have no check of their own."], "check_of_the_search": "120 of these molecules, of up to 25 atoms, were drawn at random and calculated again from other starts, with twice the search. Of 63 main-group ones, 59 kept their ionisation energies and adiabatic affinity within 0.05 eV (about 0.5% of an ionisation energy), and in 1 a value changed by over 0.2 eV or only one search found the ion. Of 57 with a transition metal, 54 kept their ionisation energies and adiabatic affinity within 0.05 eV (about 0.5% of an ionisation energy), and in none a value changed by over 0.2 eV or only one search found the ion.", "check_in_a_second_code": "Psi4 1.11 repeated ωB97M-V's single points for 56 small molecules drawn at random, from its own first guess and with no search for the electronic state. Of 99 adiabatic ionisation energies and affinities, 88 agree within 0.02 eV (about 0.2% of an ionisation energy, or 1% of an affinity), and 9 differ by over 0.1 eV. In 8 of those Psi4's total energies are the higher, as they would be if it stopped in a higher state. The median difference is 0.3 meV. ", "ionisation": {"vertical_ionisation_energy": {"eV": {"ωB97M-V": 9.39, "PBE0-D3(BJ)": 9.46, "r²SCAN-D4": 9.52, "B2GP-PLYP-D3(BJ)": 9.41, "CCSD(T)": 9.36}, "agreement": "They agree on its sign, and span 0.16 eV (2% of ωB97M-V's).", "of_which_eV": {"spin–orbit": 0.0}}, "adiabatic_ionisation_energy": {"the_ion_is": "rearranged", "eV": {"ωB97M-V": 7.93, "PBE0-D3(BJ)": 7.91, "r²SCAN-D4": 8.09, "B2GP-PLYP-D3(BJ)": 7.88, "CCSD(T)": 7.9}, "agreement": "They agree on its sign, and span 0.21 eV (3% of ωB97M-V's).", "of_which_eV": {"zero-point": 0.05, "spin–orbit": 0.0}}, "the_ion's_relaxation_from_the_neutral's_structure_in_ωB97M-V_eV": -1.53, "the_orbital_that_is_emptied_in_ωB97M-V": {"percent_on": {"Mo 4d": 99}, "rms_radius_Å": 1.1, "without_that_electron_it_is_a": "doublet"}, "notes": ["MoH4⁺ has 1 new H–H contact at a bonding distance (0.80 Å).", "A spectrum is unlikely to show the adiabatic value, since that form is so unlike the neutral, and a barrier may lie between them.", "In the search's def2-SVP, the lowest form with the neutral's bonds is a doublet 1.3 eV higher, which may not be a minimum."]}, "attachment": {"vertical_electron_affinity": {"eV": {"ωB97M-V": 0.62, "PBE0-D3(BJ)": 0.61, "r²SCAN-D4": 0.6, "B2GP-PLYP-D3(BJ)": 0.56, "CCSD(T)": 0.66}, "agreement": "They agree on its sign, and span 0.10 eV (16% of ωB97M-V's).", "of_which_eV": {"spin–orbit": 0.02}}, "adiabatic_electron_affinity": {"eV": {"ωB97M-V": 1.28, "PBE0-D3(BJ)": 1.22, "r²SCAN-D4": 1.15, "B2GP-PLYP-D3(BJ)": 1.17, "CCSD(T)": 1.3}, "agreement": "They agree on its sign, and span 0.15 eV (12% of ωB97M-V's).", "of_which_eV": {"zero-point": 0.15, "spin–orbit": 0.0}}, "anion's_vertical_detachment_energy": {"eV": {"ωB97M-V": 1.76, "PBE0-D3(BJ)": 1.68, "r²SCAN-D4": 1.59, "B2GP-PLYP-D3(BJ)": 1.65, "CCSD(T)": 1.71}, "agreement": "They agree on its sign, and span 0.17 eV (10% of ωB97M-V's).", "of_which_eV": {"spin–orbit": 0.0}}, "the_ion's_relaxation_from_the_neutral's_structure_in_ωB97M-V_eV": -0.52, "the_extra_electron's_orbital_in_the_relaxed_anion_in_ωB97M-V": {"percent_on": {"Mo 4d": 64, "H 1s": 30, "beyond the free atoms' filled and partly filled shells": 6}, "rms_radius_Å": 1.7, "without_that_electron_it_is_a": "triplet"}}, "breaking": {"a_threshold_is": "The least energy that an electron has to bring, for two parts at rest in their lowest forms. An ion can appear later than that, since no barrier or rate of breaking is calculated, and attachment happens only at the molecule's resonances, which aren't calculated either. A negative threshold means that the step gives out energy. To break a bond into neutrals or an ion pair, an electron usually has to excite the molecule first, which can take several eV more than the energy given. Only the breaks that are listed were calculated, and another, such as one within a ligand or the loss of H2 or HX, may need less.", "breaks": [{"parts": [{"species": "MoH3", "name": "molybdenum trihydride", "spins": {"MoH3": "quartet", "MoH3⁺": "quintet", "MoH3⁻": "quintet"}, "in_ωB97M-V_eV": {"adiabatic ionisation energy, to MoH3⁺ (rearranged)": 7.5, "adiabatic electron affinity": 1.15}, "notes": ["MoH3⁺ has 1 new H–H contact at a bonding distance (0.78 Å).", "In the search's def2-SVP, the lowest form with the neutral's bonds is a triplet 1.1 eV higher, which may not be a minimum."]}, {"species": "H", "name": "hydrogen atom", "spins": {"H": "doublet", "H⁺": "singlet", "H⁻": "singlet"}, "in_ωB97M-V_eV": {"adiabatic ionisation energy": 13.45, "adiabatic electron affinity": 0.76}}], "thresholds": [{"bond dissociation energy at 0 K": "MoH4 → MoH3 + H", "eV": {"ωB97M-V": 2.45, "PBE0-D3(BJ)": 2.35, "r²SCAN-D4": 2.49, "B2GP-PLYP-D3(BJ)": 2.4, "CCSD(T)": 2.45}, "agreement": "They agree on its sign, and span 0.14 eV (6% of ωB97M-V's).", "of_which_eV": {"zero-point": -0.22, "spin–orbit": 0.0}}, {"dissociative ionisation": "e⁻ + MoH4 → MoH3⁺ (rearranged) + H + 2 e⁻", "eV": {"ωB97M-V": 9.95, "PBE0-D3(BJ)": 9.89, "r²SCAN-D4": 10.22, "B2GP-PLYP-D3(BJ)": 9.85, "CCSD(T)": 9.93}, "agreement": "They agree on its sign, and span 0.37 eV (4% of ωB97M-V's).", "of_which_eV": {"zero-point": -0.14, "spin–orbit": 0.0}, "dissociation_energy_of_MoH4⁺_into_these_in_ωB97M-V_eV": 2.03}, {"dissociative ionisation": "e⁻ + MoH4 → MoH3 + H⁺ + 2 e⁻", "eV": {"ωB97M-V": 15.9, "PBE0-D3(BJ)": 15.99, "r²SCAN-D4": 16.1, "B2GP-PLYP-D3(BJ)": 15.97, "CCSD(T)": 16.05}, "agreement": "They agree on its sign, and span 0.20 eV (1% of ωB97M-V's).", "of_which_eV": {"zero-point": -0.22, "spin–orbit": 0.0}, "dissociation_energy_of_MoH4⁺_into_these_in_ωB97M-V_eV": 7.98}, {"dissociative attachment": "e⁻ + MoH4 → MoH3⁻ + H", "eV": {"ωB97M-V": 1.3, "PBE0-D3(BJ)": 1.24, "r²SCAN-D4": 1.42, "B2GP-PLYP-D3(BJ)": 1.33, "CCSD(T)": 1.24}, "agreement": "They agree on its sign, and span 0.18 eV (14% of ωB97M-V's).", "of_which_eV": {"zero-point": -0.33, "spin–orbit": 0.0}, "dissociation_energy_of_MoH4⁻_into_these_in_ωB97M-V_eV": 2.57}, {"dissociative attachment": "e⁻ + MoH4 → MoH3 + H⁻", "eV": {"ωB97M-V": 1.69, "PBE0-D3(BJ)": 1.77, "r²SCAN-D4": 1.81, "B2GP-PLYP-D3(BJ)": 1.89, "CCSD(T)": 1.73}, "agreement": "They agree on its sign, and span 0.20 eV (12% of ωB97M-V's).", "of_which_eV": {"zero-point": -0.22, "spin–orbit": 0.0}, "dissociation_energy_of_MoH4⁻_into_these_in_ωB97M-V_eV": 2.97}, {"ion pair": "e⁻ + MoH4 → MoH3⁺ (rearranged) + H⁻ + e⁻", "eV": {"ωB97M-V": 9.19, "PBE0-D3(BJ)": 9.31, "r²SCAN-D4": 9.54, "B2GP-PLYP-D3(BJ)": 9.34, "CCSD(T)": 9.21}, "agreement": "They agree on its sign, and span 0.35 eV (4% of ωB97M-V's).", "of_which_eV": {"zero-point": -0.14, "spin–orbit": 0.0}}]}], "notes": ["In ωB97M-V the lowest dissociative ionisation here is e⁻ + MoH4 → MoH3⁺ (rearranged) + H + 2 e⁻, at 9.95 eV. It's the lowest in the other methods too.", "Of the thresholds given, the lowest whose ion keeps its own bonds is e⁻ + MoH4 → MoH3 + H⁺ + 2 e⁻, at 15.90 eV.", "In ωB97M-V the lowest dissociative attachment here is e⁻ + MoH4 → MoH3⁻ + H, at 1.30 eV. It's the lowest in the other methods too."]}, "structures": [{"species": "MoH4", "spin": "triplet", "⟨S²⟩_in_ωB97M-V": 2.02, "spins_relaxed": ["singlet", "triplet"], "electronic_energies_of_other_low_spins_over_this_one_eV": {"singlet": {"ωB97M-V": 0.43, "PBE0-D3(BJ)": 0.49, "r²SCAN-D4": 0.55, "B2GP-PLYP-D3(BJ)": 0.47, "note": "This is a mixture of spins (⟨S²⟩ is 1.00 in ωB97M-V), so the pure singlet's gap may differ much. It's probably about twice as large."}}, "in_ωB97X-D3(BJ)": {"parts": [{"part": "Mo", "count": 1, "Hirshfeld_charge_e": 0.54, "Hirshfeld_spin": 1.95}, {"part": "H", "count": 4, "distances_Å": {"Mo–H": 1.687}, "Hirshfeld_charge_e": -0.14, "Hirshfeld_spin": 0.01}], "angles_degrees": {"H–Mo–H": [109, 110]}, "zero_point_energy_eV": 0.676, "harmonic_wavenumbers_cm⁻¹": "545 546 547 724 724 1941 1942 1942 1998", "atoms_Å": "Mo 0.000 0.000 0.000; H -0.101 1.378 -0.968; H -0.894 0.234 1.411; H 1.613 -0.294 0.397; H -0.621 -1.322 -0.844"}}, {"species": "MoH4⁺", "spin": "quartet", "⟨S²⟩_in_ωB97M-V": 3.78, "spins_relaxed": ["doublet", "quartet"], "electronic_energies_of_other_low_spins_over_this_one_eV": {"doublet": {"ωB97M-V": 0.17, "PBE0-D3(BJ)": 0.27, "r²SCAN-D4": 0.32, "B2GP-PLYP-D3(BJ)": 0.22, "note": "This is a mixture of spins (⟨S²⟩ is 1.58 in ωB97M-V), so the pure doublet's gap may differ much."}}, "starts_relaxed": {"by the learned potential": 24, "by DFT": 16}, "in_ωB97X-D3(BJ)": {"parts": [{"part": "Mo", "count": 1, "Hirshfeld_charge_e": 0.93, "Hirshfeld_spin": 2.9}, {"part": "H", "count": 2, "distances_Å": {"Mo–H": 1.654}, "Hirshfeld_charge_e": -0.06, "Hirshfeld_spin": 0.01}, {"part": "H", "count": 1, "distances_Å": {"Mo–H": 1.928}, "Hirshfeld_charge_e": 0.09, "Hirshfeld_spin": 0.05}, {"part": "H", "count": 1, "distances_Å": {"Mo–H": 1.909}, "Hirshfeld_charge_e": 0.1, "Hirshfeld_spin": 0.04}], "angles_degrees": {"H–Mo–H": [24, 62, 77, 86, 88, 106]}, "zero_point_energy_eV": 0.73, "harmonic_wavenumbers_cm⁻¹": "188 383 519 561 994 1424 2022 2044 3648", "atoms_Å": "Mo 0.000 0.000 0.000; H 0.707 0.647 -1.347; H -1.130 -1.076 -0.560; H 1.298 -1.339 -0.490; H 0.602 -1.712 -0.595"}}, {"species": "MoH4⁻", "spin": "quartet", "⟨S²⟩_in_ωB97M-V": 3.78, "spins_relaxed": ["doublet", "quartet"], "electronic_energies_of_other_low_spins_over_this_one_eV": {"doublet": {"ωB97M-V": 0.31, "PBE0-D3(BJ)": 0.5, "r²SCAN-D4": 0.54, "B2GP-PLYP-D3(BJ)": 0.41}}, "starts_relaxed": {"by the learned potential": 40, "by DFT": 17}, "in_ωB97X-D3(BJ)": {"parts": [{"part": "Mo", "count": 1, "Hirshfeld_charge_e": 0.0, "Hirshfeld_spin": 2.86}, {"part": "H", "count": 2, "distances_Å": {"Mo–H": 1.784}, "Hirshfeld_charge_e": -0.25, "Hirshfeld_spin": 0.04}, {"part": "H", "count": 2, "distances_Å": {"Mo–H": 1.773}, "Hirshfeld_charge_e": -0.25, "Hirshfeld_spin": 0.04}], "angles_degrees": {"H–Mo–H": [85, 122, 123, 125]}, "zero_point_energy_eV": 0.521, "harmonic_wavenumbers_cm⁻¹": "151 153 570 583 625 1509 1513 1616 1690", "atoms_Å": "Mo 0.000 0.000 0.000; H -0.260 1.235 -1.260; H -0.638 0.140 1.649; H 1.558 -0.312 0.806; H -0.710 -1.116 -1.178"}}], "run_times": ["ωB97X-D3(BJ) relaxations of a neutral species, with its vibrations, and its single points in four functionals and with spin–orbit coupling, and its ions at that structure, its Hartree–Fock orbitals and its dipole in small fields, in PySCF, 3 runs (1 to 5 atoms): 6 to 164 s each on 4 vCPUs (AMD EPYC).", "CCSD(T) in a quadruple-zeta basis, in PySCF, 9 runs (1 to 5 atoms): 4 to 115 s each on 4 vCPUs (AMD EPYC, Intel Xeon).", "search over the ions' shapes, conformers and spins, with the learned potential OrbMol-v2, 2 runs (4 to 5 atoms): 25 to 29 s each on 4 vCPUs (AMD EPYC).", "ωB97X-D3(BJ) relaxations of a cation, with its vibrations, and its single points in four functionals and with spin–orbit coupling, in PySCF, 3 runs (1 to 5 atoms): 4 to 528 s each on 4 vCPUs (AMD EPYC, Intel Xeon).", "ωB97X-D3(BJ) relaxations of an anion, with its vibrations, and its single points in four functionals and with spin–orbit coupling, in PySCF, 3 runs (1 to 5 atoms): 4 to 225 s each on 4 vCPUs (AMD EPYC)."]}